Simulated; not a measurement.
{"formula": "DyNiGe3", "space_group": "Cmmm", "property": "plasma frequency and Fermi velocity", "method": {"name": "r²SCAN", "program": "Our DFT code and BoltzTraP2 26.3.1", "known_error": "In our tests on 28 metals, its plasma frequencies missed the measured ones by 13% in the median and were mostly too high, most of all in the magnets Fe and FeSn, at 1.7 and 2.6 times the measured."}, "notes": ["BoltzTraP2 interpolated the bands from 546 irreducible k-points. The sums over the Fermi surface are at 300 K, without spin–orbit coupling. The plasma frequency is Drude's, unscreened. All electrons are taken to have one mean free path λ, which isn't calculated. Correlations that make electrons heavier are left out.", "The remaining notes are on the crystal's structure and ground state.", "Dy is calculated as trivalent, with its 4f electrons held in the core, so their moment and levels are left out. Its PAW file is pslibrary's, regenerated with an added f projector that was set by agreement with VASP."], "values": {"plasma_frequency_eV": 4.14, "rms_fermi_velocity_1e5_m_per_s": 6.92, "resistivity_times_mean_free_path_1e-16_ohm_m2": 21.3, "lowest_plasma_frequency_eV": 2.57, "highest_plasma_frequency_eV": 4.82, "resistivity_times_mean_free_path_along_best_axis_1e-16_ohm_m2": 15.9, "resistivity_times_mean_free_path_along_worst_axis_1e-16_ohm_m2": 52.0}, "structure": {"cell": {"a": 4.066, "b": 21.454, "c": 4.067}, "sites": [["Dy", "4i", 0, 0.1684, 0], ["Ni", "4j", 0, 0.3897, 0.5], ["Ge", "4i", 0, 0.4427, 0], ["Ge", "4j", 0, 0.0575, 0.5], ["Ge", "4j", 0, 0.2835, 0.5]], "relaxed_in": "r²SCAN", "starting_structure": "a calculated one from the Materials Project"}, "ground_state": {"method": "r²SCAN", "program": "our DFT code", "energy_above_hull_meV_per_atom": 0, "magnetic_order_without_4f_moments": "none"}, "notes_on_the_results": {"notes": ["The plasma frequency is 4.82 eV along a, 4.65 along c and 2.57 along b, with a root mean square of 4.14. On their own k-mesh, these sums have 0.24 states per eV and atom at the Fermi level.", "The resistivity times λ is 15.9 × 10⁻¹⁶ Ω m² along a, 17.0 along c and 52.0 along b, with a harmonic mean of 21.3."]}, "run_times": {"this_property": ["Our DFT code, r²SCAN single point with band energies, 5 runs (10 atoms, 240 k-points): from 10 s (bands at 96 k-points) to 26 s (bands at 546 k-points) on 16 vCPUs (AMD EPYC), summing to 91 s.", "BoltzTraP2, band interpolation and Boltzmann transport, 3 runs (10 atoms, 5 bands): from 4 s (96 irreducible k-points) to 6 s (546 irreducible k-points) on 4 vCPUs (AMD EPYC), summing to 15 s.", "Together these used 25 vCPU-minutes."]}}